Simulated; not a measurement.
{"step": "RhCp(CO)2* → Rh(CO)2* + (Cp)*", "abbreviations": {"Cp": "cyclopentadienyl, C5H5"}, "face": "MnP-type RhSi(011)", "about": "Part of a network of reactions for the thermal atomic layer deposition of RhSi on itself. The slab was cut from the crystal at rev-vdW-DF2's lattice (a = 5.570, b = 3.107, c = 6.393 Å), and is 7.0 Å thick, with its lowest 50% of atoms held and Si outermost. In rev-vdW-DF2 it had the lowest surface energy of 38 endings of 9 low-index faces that aren't polar, each in its smallest cell, at chemical potentials midway between those of the film's equilibria with its two neighbouring solids. In rev-vdW-DF2's tests of this slab with Cl, CO and an adatom, a finer k-mesh than the energies' moved an energy of adsorption by up to 0.02 eV (1.2%), and more held layers by 0.05 eV (3.8%), where the percentages are of those energies' mean size. The film is taken to be this form of the crystal, though it may grow in another, or be amorphous.", "method": "Plane-wave PAW DFT in our DFT code. rev-vdW-DF2 made the structures and vibrations, from starts that learned potentials proposed, and r²SCAN+rVV10, optB88-vdW and RPBE are single points on those structures. optB88-vdW is close kin to rev-vdW-DF2, so their agreement shows little, and RPBE has no dispersion, so it binds large fragments too weakly. A star marks what is adsorbed. Each fragment is alone in its cell on a clean face, where a film that grows is crowded and rough. Energies are electronic, with no zero-point energy unless they say so. The slab is Rh48Si48, with its lowest 48 atoms held, in a cell of 1.58 nm² by 25 Å, with a dipole correction. Its k-mesh is 2×2 shifted for structures and 2×2 shifted for energies, which are extrapolated from a Gaussian smearing of 0.2 eV. Each energy had a search for lower electronic states. rev-vdW-DF2's also tested for a magnet, and the other methods have spin only where it found one. Wavenumbers are with the slab held still, so by the reduced mass the stretch of a bond to one of its atoms is too low, by up to about half where that atom is much the lighter. Reactants and products are each at their lowest found, and apart, from runs that aren't among those timed here. For a metal complex that any cycle doses, a whole silane, H2, O2, O3 and N2O, that is only among the forms in which it lands from the gas. Free molecules and solids were relaxed in rev-vdW-DF2 too, in cells and meshes of their own, and each method has one cutoff for them and the slab. Atoms count as bonded within 1.22 times the sum of their covalent radii plus 0.1 Å, and hollows of different stacking aren't told apart.", "search": "The learned potential PET-MAD began 32 scans, and refined the lowest, which it also tried at 24 other places. Another learned potential climbed from 32 copies of the lowest tops. DFT tried 2 of the lowest paths, and a lower one may exist. Moves between sites and conformers are taken to be faster than the step. One calculator jumped between all these structures, which is the likely cause of any warning on its trajectory's energy.", "known_errors": ["Against 15 barriers of small molecules on Ru, Rh, Ir and NiAl, derived from measurements (three are those of functionals that match molecular beams, one of them RPBE), the mean absolute error was 0.41 eV (46% of the mean size) in rev-vdW-DF2, 0.50 (55%) in r²SCAN+rVV10, 0.35 (39%) in optB88-vdW and 0.16 (18%) in RPBE. On average rev-vdW-DF2 put the 7 from the gas 0.56 eV (77%) too low, the 5 splittings on the surface 0.29 eV (31%) too low and the 3 recombinations 0.28 eV (22%) too high. In rev-vdW-DF2, 29 differences between them of over 0.2 eV (0.87 on average) were 58% off, and 86% had the right sign. So rev-vdW-DF2 missed our pass mark (0.2 eV and 25%, with differences under 50% off and 85% right in sign). RPBE met it. Trends between faces are barely tested. No measured case had a halogen, a precursor or a large ligand, or was on Mo or a silicide.", "In all 26 whole reactions that were checked against tabulated enthalpies (of metal halides, carbonyls and RuO₄), all four methods put the way from the gaseous precursor to the film too far uphill, by a mean 1.6 to 1.9 eV a molecule (47% to 57% of the mean size). Their spread doesn't show this error, and how it's shared among the steps is unknown.", "A random 162 steps were searched again on PET-MAD alone, about three times as hard and from another seed. In rev-vdW-DF2 its top was over 0.1 eV lower (about 14% of a typical barrier) in 24, and that much higher in 11. Only 10 of the lower ones were converged saddles that lead to the products, and those were at most 0.5 eV lower.", "As a test of the program alone, VASP made r²SCAN+rVV10 single points on the same structures for 1099 steps of smaller fragments without spin. Its barriers differed from our DFT code's by a mean 0.004 eV (0.6% of their mean size), and by at most 0.03."], "outcome": "The top is a saddle that was converged on DFT's forces, with a negative curvature along its mode. DFT relaxations from its two sides gave the structures before and after it. Those could stop at 0.05 eV/Å, so either may be a shelf and no true minimum. The saddle's mode hardly changes the reacting Rh–C distance, so it's mainly another motion, such as a turn, a slide or an approach to the slab.", "top_above_the_reactants_eV": {"r²SCAN+rVV10": 0.35, "optB88-vdW": 0.35, "RPBE": 0.56}, "top_above_the_free_molecule_eV": {"r²SCAN+rVV10": -1.87, "optB88-vdW": -1.67, "RPBE": 0.11, "signs": "differ, but only by RPBE's"}, "reaction_energy_eV": {"rev-vdW-DF2": -0.95, "r²SCAN+rVV10": -0.96, "optB88-vdW": -0.94, "RPBE": -0.89, "range": "0.07 eV, 7% of their mean size (0.02 eV without RPBE)", "signs": "agree"}, "rates": {"about": "By transition-state theory, at kT/h over the highest in free energy of the top and the two sides, with no tunnelling, diffusion or count of equivalent paths. Where two fragments meet, a constant is per site, and is to be multiplied by both coverages. The adsorbate's atoms vibrate harmonically on a rigid slab, with imaginary modes and those under 50 cm⁻¹ raised to that, which understates the entropy of what is loosely bound.", "°C": [200, 300, 400], "forward": {"rev-vdW-DF2_zero_point_change_to_the_top_eV": -0.04, "rev-vdW-DF2_prefactor_over_the_top_at_300_°C_per_s": "1.0e+12", "log10_rate_constant_per_s": {"rev-vdW-DF2": [8.8, 9.3, 9.7], "r²SCAN+rVV10": [8.7, 9.3, 9.7], "optB88-vdW": [8.7, 9.3, 9.7], "RPBE": [6.4, 7.4, 8.1], "range": [2.4, 1.9, 1.6], "range_without_RPBE": [0.1, 0.0, 0.0]}}, "backward": {"rev-vdW-DF2_zero_point_change_to_the_top_eV": -0.01, "rev-vdW-DF2_prefactor_over_the_top_at_300_°C_per_s": "1.0e+11", "log10_rate_constant_per_s": {"rev-vdW-DF2": [-2.5, -0.2, 1.4], "r²SCAN+rVV10": [-2.7, -0.3, 1.3], "optB88-vdW": [-2.6, -0.2, 1.4], "RPBE": [-4.3, -1.6, 0.2], "range": [1.8, 1.4, 1.2], "range_without_RPBE": [0.2, 0.1, 0.1]}}, "from_the_gas": {"about": "Of an ideal gas that is trapped at every collision, and then either leaves or takes this step, on 15 sites a nm².", "collisions_per_site_and_s_at_10_Pa": [5400.0, 4900.0, 4500.0], "log10_chance_per_collision": {"rev-vdW-DF2": [0.0, 0.0, 0.0], "r²SCAN+rVV10": [0.0, 0.0, 0.0], "optB88-vdW": [0.0, 0.0, 0.0], "RPBE": [-7.7, -7.4, -7.2], "range": [7.7, 7.4, 7.2], "range_without_RPBE": [0.0, 0.0, 0.0]}}}, "in_rev-vdW-DF2": {"apart": {"RhCp(CO)2*": "Rh to 2 Rh and 1 Si; C to 1 Rh (×2)", "Rh(CO)2*": "Rh to 4 Rh and 2 Si", "(Cp)*": "C to 1 Si"}, "along_the_path": {"before": {"eV_against_the_top_on_the_structures_mesh": -0.03, "parting_Rh1–C2_Å": 2.17, "bonded": "Rh to 1 Rh and 1 Si; C to 1 Si; C to 1 Rh; O to 1 Si"}, "top": {"eV_against_the_top_on_the_structures_mesh": 0.0, "parting_Rh1–C2_Å": 2.15, "bonded": "Rh to 1 Rh and 1 Si; C to 1 Si; C to 1 Rh; O to 1 Si"}, "after": {"eV_against_the_top_on_the_structures_mesh": -1.14, "parting_Rh1–C2_Å": 3.66, "bonded": "Rh to 4 Rh and 2 Si; C to 1 Rh (×2); C to 1 Si"}}, "at_the_top": {"bonds_to_the_slab_Å": {"Rh1–Si(s)": [2.6], "Rh1–Rh(s)": [2.86], "C8–Si(s)": [1.93], "C12–Rh(s)": [1.98], "O13–Si(s)": [1.9]}, "own_bonds_Å": {"Rh1–C2": 2.15, "Rh1–C4": 2.47, "C2–C4": 1.46, "C4–C6": 1.38, "C6–C8": 1.5, "Rh1–C10": 2.28, "C2–C10": 1.42, "C8–C10": 1.52, "Rh1–C12": 1.96, "C12–O13": 1.28, "Rh1–C14": 1.92, "C14–O15": 1.15}, "bader_charge_e": -1.17, "bader_charges_e": {"Rh1": 0.33, "C2": -0.09, "C4": -0.07, "C6": -0.05, "C8": -0.57, "C10": -0.11, "C12": 0.55, "O13": -1.27, "C14": 0.95, "O15": -1.12}, "work_function_eV": {"clean": 4.84, "with_it": 4.41}, "d_band_centre_of_the_bonded_atoms_when_clean_eV": -2.06, "largest_move_of_a_slab_atom_Å": 0.19, "wavenumbers_cm-1": "53i 51 58 64 74 111 128 179 189 219 269 339 366 368 380 400 418 465 570 620 707 754 771 783 804 883 901 909 956 1012 1020 1042 1083 1168 1241 1285 1343 1359 1455 1986 2855 3096 3101 3117 3127", "structure_Å": "Rh1 0.00 0.00 1.89; C2 0.23 1.24 3.63; H3 0.90 0.82 4.38; C4 -1.22 1.20 3.67; H5 -1.80 0.56 4.34; C6 -1.74 2.10 2.77; H7 -2.80 2.27 2.58; C8 -0.64 2.89 2.11; H9 -0.63 3.94 2.48; C10 0.58 2.10 2.56; H11 1.60 2.42 2.34; C12 1.80 -0.34 1.20; O13 2.90 0.10 1.70; C14 -0.26 -1.79 2.52; O15 -0.29 -2.86 2.97; Rh(s) -0.07 0.80 -0.86; Si(s) -1.90 -0.41 0.16; Si(s) -0.67 2.96 0.19; Rh(s) 1.88 -1.20 -0.58; Si(s) 4.00 0.01 0.15"}}, "run_times": ["a search for a fragment's poses with the learned potential PET-MAD (111 atoms): 2,179 s on 16 vCPUs (AMD EPYC).", "a search for a step's saddles with the learned potential PET-MAD (111 atoms): 4,158 s on 16 vCPUs (AMD EPYC).", "rev-vdW-DF2 search for a saddle and its ends in our DFT code, with the learned potential PET-MAD choosing the steps (111 atoms): 1,412 s on 16 vCPUs (AMD EPYC).", "rev-vdW-DF2 relaxation of a slab in our DFT code (96 atoms): 34 s on 16 vCPUs (AMD EPYC).", "rev-vdW-DF2 single point on a slab in our DFT code, with a search for lower electronic states, 3 runs (96 to 111 atoms): 30 to 285 s each on 16 vCPUs (AMD EPYC).", "r²SCAN+rVV10 single point on a slab in our DFT code, with a search for lower electronic states, 2 runs (96 to 111 atoms): 138 to 186 s each on 16 vCPUs (AMD EPYC).", "optB88-vdW single point on a slab in our DFT code, with a search for lower electronic states, 2 runs (96 to 111 atoms): 26 to 68 s each on 16 vCPUs (AMD EPYC, Intel Xeon).", "RPBE single point on a slab in our DFT code, with a search for lower electronic states, 2 runs (96 to 111 atoms): 19 to 29 s each on 16 vCPUs (AMD EPYC).", "searches for saddles and their ends with a learned potential, and not DFT (111 atoms): 24 s on one shared H100.", "rev-vdW-DF2 force constants of an adsorbate by finite differences in our DFT code, 3 runs (111 atoms): 587 to 1,551 s each on 16 vCPUs (AMD EPYC, Intel Xeon)."]}